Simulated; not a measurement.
{"formula": "Cd2P2O7", "space_group": "P-1", "property": "refractive index and optical absorption", "method": {"name": "r²SCAN by independent particles, moved to HSE06's gap, without excitons, local fields, phonons or spin–orbit coupling", "program": "dft", "known_error": "In our tests on 54 crystals with direct gaps over 1.2 eV, it missed the refractive index measured below the gap by 3% on average, while Abbe numbers were about a quarter too high, and absorption near the edge was often only half the measured."}, "notes": ["The remaining notes are on the crystal's structure and ground state.", "The gap in r²SCAN is typically 20 to 30% too narrow, by our tests."], "structure": {"cell": {"a": 6.623, "b": 6.655, "c": 6.799, "alpha": 84.23, "beta": 64.85, "gamma": 82.2}, "sites": [["Cd", "2i", 0.1182, 0.1616, 0.2511], ["Cd", "2i", 0.2746, 0.3606, 0.6613], ["P", "2i", 0.2369, 0.6598, 0.2451], ["P", "2i", 0.3616, 0.8649, 0.8096], ["O", "2i", 0.0712, 0.8355, 0.3643], ["O", "2i", 0.1008, 0.5059, 0.2157], ["O", "2i", 0.2108, 0.7432, 0.7653], ["O", "2i", 0.2578, 0.0797, 0.8855], ["O", "2i", 0.3925, 0.568, 0.3492], ["O", "2i", 0.4006, 0.1377, 0.3676], ["O", "2i", 0.4035, 0.7476, 0.0137]], "relaxed_in": "r²SCAN", "starting_structure": "a calculated one from the Materials Project"}, "values": {"refractive_index_at_long_wavelengths": 1.72, "electronic_permittivity": 2.95, "refractive_index_at_589_nm": 1.73, "refractive_index_at_589_nm_by_polarisation": {"nearly perpendicular to the ab plane": 1.72, "at 10° from b": 1.74, "at 20° from a": 1.74}, "birefringence_at_long_wavelengths": 0.022, "birefringence_at_589_nm": 0.023, "abbe_number": 63, "onset_of_direct_absorption_at_1_per_μm_eV": 5.79, "onset_above_band_gap_eV": 1.05, "onset_of_direct_absorption_at_10_per_μm_eV": 6.78, "direct_absorption_at_589_nm_per_μm": 0, "efficiency_of_an_ideal_solar_cell_0.5_μm_thick_by_direct_absorption_percent": 0.0}, "ground_state": {"method": "r²SCAN", "program": "dft", "energy_above_hull_meV_per_atom": 0, "magnetic_order": "none"}, "notes_on_the_results": {"notes": ["Every transition is moved up by 1.21 eV, which makes the least direct gap 5.12 eV, as in HSE06. The band gap in HSE06 is 4.75 eV, and without phonons nothing is absorbed between the two.", "The transition across r²SCAN's least direct gap, at Γ, is weak: its Kane energy 2|p|²/m is 0.02 eV, as a mean over polarisations. The first transition at that point whose mean Kane energy is 1 eV or more lies 1.19 eV higher.", "Direct absorption that is under 1 per μm, but can still matter in a thick piece, begins at the least direct gap of 5.12 eV.", "Some polarisation reaches 1 per μm at 5.55 eV, and at 6.10 eV all of them do, a spread of 0.55 eV. The first polarisation lies at 34° from b and the last at 42° from c, 90° apart.", "Up to 12 eV, the mean ε₂, smoothed, has peaks of 1.6 at 8.3 eV and 3.6 at 11.4 eV.", "The onsets share the error of HSE06's gap. In our tests on crystals other than halides to which it gave 4 to 6 eV, HSE06 missed 14 measured band gaps by 0.4 eV on average, nearly always too narrow, and 28 edges of absorption by as much, either way."]}, "run_times": {"this_property": ["HSE06 single point with band energies (22 atoms, 3×3×3 k-mesh, bands at 7 k-points): 31 s on 16 vCPUs (AMD EPYC).", "r²SCAN single point with independent-particle optics, 2 runs (22 atoms, 72 k-points): 14 s (1 k-point for the optics, 37 empty bands) and 3.1 min (61 empty bands) on 16 vCPUs (AMD EPYC).", "Together these used 62 vCPU-minutes."]}}